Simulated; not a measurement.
{"formula": "RbF·H2O", "space_group": "Pnma", "property": "surface energy and band edges", "of": {"face": "(1 0 1)", "termination": "RbO2, with 2 H at 0.15 Å beneath it as cut"}, "method": {"name": "r²SCAN on a slab, with HSE06 for the band edges that are marked so", "program": "dft", "known_error": "In our tests on ten faces, ionisation energies were on average 0.4 eV off in HSE06 and 0.8 in r²SCAN, and up to 1.1 and 1.7 too low (MgO), and seven faces' affinities 0.3 and 0.4 eV off on average, and up to 0.9 and 1.2; the surface energy is untested."}, "notes": ["The band edges are the crystal's own, and leave out the face's states in the gap.", "The slab is bare and stoichiometric. A learned potential (PET-OMat) chose its cut and starting positions, from which r²SCAN relaxed it, with its middle held. A reconstruction may have been missed.", "The remaining notes are on the crystal's structure and ground state.", "The gap in r²SCAN is typically 20 to 30% too narrow, by our tests."], "caution": "Some of these results are doubtful; see the notes after them.", "structure": {"cell": {"a": 7.994, "b": 4.172, "c": 8.284}, "sites": [["Rb", "4c", 0.2406, 0.25, 0.0472], ["O", "4c", 0.4942, 0.25, 0.7977], ["H", "8d", 0.0325, 0.0621, 0.7647], ["F", "4c", 0.398, 0.25, 0.3595]], "relaxed_in": "r²SCAN", "starting_structure": "a calculated one from the Materials Project", "slab": {"atoms": 60, "thickness_A": 17.3, "surface_cell": {"a": 4.17, "b": 11.51, "gamma": 90.0}}}, "values": {"surface_energy_J_per_m2": 0.19, "ionisation_energy_eV": 6.91, "electron_affinity_eV": 0.61, "ionisation_energy_hse06_eV": 7.86, "electron_affinity_hse06_eV": 0.37, "gap_at_face_eV": 5.98, "filled_surface_states_above_valence_top_eV": 0.22, "empty_surface_states_below_conduction_bottom_eV": 0.1, "tensile_surface_stress_averaged_over_directions_N_per_m": 0.3, "outer_atoms_move_out_from_slab_middle_A": {"Rb": -0.1, "O": {"least": -0.21, "greatest": 0.06}}}, "ground_state": {"method": "r²SCAN", "program": "dft", "energy_above_hull_meV_per_atom": 0, "magnetic_order": "none"}, "notes_on_the_results": {"notes": ["The lowest of the face's empty states lies only 0.71 eV under the vacuum level, and so may reach well outside the face.", "The gap is wider than any in our tests, so the band edges may be off by more than in those.", "The cut breaks 4.2 Rb–F (2.88 Å) and 4.2 Rb–O (2.89 Å) bonds per nm², besides 8.3 Rb–O (3.24 Å) contacts, for the two new faces together.", "Another cut of this face gives 0.26 J/m²."]}, "run_times": {"this_property": ["The learned potential PET-OMat, first guess at the structure, which DFT may not use (20 atoms): 8 s on 4 vCPUs (Intel Xeon).", "The learned potential PET-OMat, screening and relaxations of candidate slabs, 3 runs (at most 128 atoms): from 89 s (1 face) to 15 min (13 faces) on 16 vCPUs (AMD EPYC), summing to 20 min.", "r²SCAN relaxation in a fixed cell, 10 runs (cell with vacuum): from 20 s (60 atoms, 8 k-points, 3 steps) to 55 s (100 atoms, 6 k-points, 4 steps) on 16 vCPUs (Intel Xeon), summing to 5.8 min.", "r²SCAN single point, 10 runs (cell with vacuum): from 10 s (40 atoms, 15 k-points) to 39 s (100 atoms, 9 k-points) on 16 vCPUs (Intel Xeon), summing to 4.0 min.", "r²SCAN single point, 8 runs: from 10 s (20 atoms, 50 k-points) to 45 s (40 atoms, 15 k-points, cell with vacuum) on 4 vCPUs (Intel Xeon), summing to 2.9 min.", "r²SCAN single point with band energies, 5 runs (cell with vacuum): from 53 s (60 atoms, 10 k-points, bands at 21 k-points) to 84 s (100 atoms, 9 k-points, bands at 14 k-points) on 16 vCPUs (Intel Xeon), summing to 5.4 min.", "r²SCAN single point with band energies (20 atoms, 45 k-points, bands at 1 k-point): 9 s on 4 vCPUs (Intel Xeon).", "HSE06 single point with band energies (20 atoms, 45 k-points, bands at 1 k-point): 19 s on 16 vCPUs (Intel Xeon).", "HSE06 single point, 5 runs (cell with vacuum): from 30 s (40 atoms, 6 k-points) to 1.9 min (60 atoms, 4 k-points) on 16 vCPUs (Intel Xeon), summing to 5.3 min.", "Together these used 11 vCPU-hours.", "These runs were for 5 cuts of its faces together."]}}